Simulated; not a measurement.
{"formula": "AgGa3As2Se2", "space_group": "P-4m2", "property": "point defect", "of": {"defect": "Sr on Ag's site"}, "method": {"name": "HSE06 supercell at one k-point, with the atoms held where r²SCAN left them after a search in PBEsol, and corrected for its size", "program": "VASP 6.6.1, with our DFT code for the band gap and the permittivities, and pydefect 0.10.1 for the correction", "known_error": "Twenty donors' levels were 0.13 eV from measured ones on average, but the eight deeper than 0.1 eV were 0.3 off and the worst 1.2."}, "notes": ["Charges from +1 to −1 were calculated, in a supercell of 64 atoms whose images lie 11.3 Å apart. There, at one mean-value k-point, away from Γ, VASP relaxed nine defect structures with PBEsol, and then, with r²SCAN, the best at each charge that the defect held. A relaxation stops, often at its first step in the second functional, once it is predicted to gain under 4 meV more in the first or 8 meV in the second, and that gain is counted. One that runs out of steps may have up to 50 meV left. The size correction (after Kumagai and Oba) uses a static permittivity of 10.4 to 11.9 by axis, from our DFT code's perturbation theory with r²SCAN. That functional gives this crystal a direct gap of only 0.45 eV, so the permittivity is a rough one, from a coarse k-mesh that avoids the points of high symmetry.", "Only the nearest neighbours are listed, so longer bonds may be left out.", "A shallow level's depth isn't the hybrid's own, since the model takes its mass and permittivity from the study in r²SCAN.", "The remaining notes are on the crystal's structure and ground state.", "r²SCAN puts Cu's and Ag's filled d levels too high, so such a compound's gap is typically 0.6 to 1.1 eV too narrow, and can close."], "caution": "Some of these results are doubtful; see the notes after them.", "values": {"host_band_gap_eV": 0.94, "stable_charges": [1, 0], "transition_levels": [{"charges": "+1/0", "above_valence_band_eV": 0.94, "below_conduction_band_eV": 0.0, "kind": "shallow donor"}]}, "structure": {"cell": {"a": 3.992, "c": 11.979}, "sites": [["Ag", "1a", 0, 0, 0], ["Ga", "1d", 0, 0, 0.5], ["Ga", "2f", 0.5, 0.5, 0.2637], ["As", "2g", 0, 0.5, 0.3815], ["Se", "2g", 0, 0.5, 0.855]], "relaxed_in": "r²SCAN", "starting_structure": "a calculated one, made by putting other elements into a structure from the Materials Project or the Crystallography Open Database and relaxing it with the learned potential PET-OMat"}, "ground_state": {"method": "r²SCAN", "program": "our DFT code", "energy_above_hull_meV_per_atom": 16, "magnetic_order": "none"}, "notes_on_the_results": {"notes": ["VASP then ran HSE06 on two of the defect's structures and on the perfect cell, with the atoms held. Those are the states that were stable in r²SCAN or might become so, and the hybrid hasn't tested any other charge. The valence-band top is the perfect cell's highest level, moved by r²SCAN's step from its k-point to the true top, and the gap of 0.9 eV is HSE06's by our DFT code.", "As the Fermi level rises through the gap, the defect's charge goes from +1 to 0. (+1/0) is shallow: no deeper state of its electron was found, and a hydrogen-like model with a calculated band mass of 0.088 free-electron masses binds it by under 0.01 eV. No negative state was found to be stable in the gap.", "Counting from the valence-band top, the study from r²SCAN's energies, in the same gap, has (+1/0) shallow, under 0.01 eV from the conduction-band bottom by a hydrogen-like model.", "At a charge of +1, it has 4 Se at 2.90 Å, where Ag had 4 Se at 2.65 Å.", "In HSE06 some of the charge is in a band at a charge of 0, so that state is left out.", "At a charge of −1 the extra electrons spread widely from each of the search's usual starting structures that settled in PBEsol, whose conduction band lies too low. So four distorted starting structures were relaxed again at a k-point where that band lies 0.75 eV higher. The lowest structure that kept those electrons localised was relaxed in r²SCAN at the usual k-point, and kept them there too.", "These further numbers aren't settled. A state at a charge of 0 isn't counted, since some of the charge is in a band. If it is counted, then by HSE06's own states, at +1 and 0, (+1/0) lies 0.62 eV inside the conduction band. The energy of so spread an electron depends on the cell. At its one k-point, the perfect crystal's lowest empty level lies 0.88 eV above the conduction-band bottom, and the electron gains up to 0.09 eV by exchange with itself."]}, "run_times": {"this_property": ["Our DFT code, r²SCAN single point (8 atoms, 50 k-points): 8 s on 4 vCPUs (AMD EPYC).", "Our DFT code, HSE06 single point with band energies (8 atoms, 147 k-points, bands at 1 k-point): 65 s on 16 vCPUs (AMD EPYC).", "Our DFT code, HSE06 single point (8 atoms, 147 k-points): 44 s on 16 vCPUs (AMD EPYC).", "Our DFT code, r²SCAN single point with band energies (8 atoms, 150 k-points, bands at 4 k-points): 10 s on 4 vCPUs (AMD EPYC).", "Our DFT code, r²SCAN DFPT permittivity and Born charges with their ground state (8 atoms, 50 k-points): 4.7 min on 4 vCPUs (AMD EPYC).", "Our DFT code, r²SCAN DFPT Γ-point phonons with their ground state (8 atoms, 50 k-points): 18 min on 4 vCPUs (AMD EPYC).", "pydefect, finite-size charge corrections, 10 runs: 2 to 3 s each on 4 vCPUs, summing to 25 s.", "Its runs, timed or not, include those on the perfect crystal, and the semilocal search for the defect's structures."]}}